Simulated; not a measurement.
{"formula": "Na2HgO2", "space_group": "I4/mmm", "property": "point defect", "of": {"defect": "La on Hg's site"}, "method": {"name": "HSE06 supercell at one k-point, with the atoms held where r²SCAN left them after a search in PBEsol, and corrected for its size", "program": "VASP 6.6.1, with our DFT code for the band gap and the permittivities, and pydefect 0.10.1 for the correction"}, "notes": ["Charges from +1 to −1 were calculated, in a supercell of 60 atoms whose images lie 9.8 Å apart. There, at one mean-value k-point, away from Γ, VASP relaxed ten defect structures with PBEsol, and then, with r²SCAN, the best at each charge that the defect held. A relaxation stops, often at its first step in the second functional, once it is predicted to gain under 4 meV more in the first or 8 meV in the second, and that gain is counted. One that runs out of steps may have up to 50 meV left. The size correction (after Kumagai and Oba) uses a static permittivity of 5.8 to 7.3 by axis.", "Where La has a partly filled d or f shell, its levels are less sure, since its structures and spins come from semilocal functionals, and a hybrid too can misplace such a shell.", "Only the nearest neighbours are listed, so longer bonds may be left out.", "The remaining notes are on the crystal's structure and ground state.", "The gap in r²SCAN is typically 20 to 30% too narrow, by our tests."], "caution": "Some of these results are doubtful; see the notes after them.", "structure": {"cell": {"a": 3.388, "c": 13.296}, "sites": [["Na", "4e", 0, 0, 0.3229], ["Hg", "2a", 0, 0, 0], ["O", "4e", 0, 0, 0.1487]], "relaxed_in": "r²SCAN", "starting_structure": "a measured one from the Crystallography Open Database"}, "values": {"host_band_gap_eV": 2.96, "stable_charges": [1, 0, -1], "further_charges_may_be_stable": true, "transition_levels": [{"charges": "+1/0", "above_valence_band_eV": 2.26, "below_conduction_band_eV": 0.69}, {"charges": "0/-1", "above_valence_band_eV": 2.64, "below_conduction_band_eV": 0.32}]}, "ground_state": {"method": "r²SCAN", "program": "our DFT code", "energy_above_hull_meV_per_atom": 0, "magnetic_order": "none"}, "notes_on_the_results": {"notes": ["VASP then ran HSE06 on three of the defect's structures and on the perfect cell, with the atoms held. Those are the states that were stable in r²SCAN or might become so, with any other spin that lay lowest in PBEsol but that neither of the two could hold, and the hybrid hasn't tested any other charge. The valence-band top is the perfect cell's highest level, moved by r²SCAN's step from its k-point to the true top, and the gap of 3.0 eV is HSE06's by our DFT code. These values leave out spin–orbit coupling, which narrows the ground state's gap by 0.09 eV.", "As the Fermi level rises through the gap, the defect's charge goes from +1 to 0, then −1. (+1/0) lies 2.26 eV above the valence-band top and 0.69 eV below the conduction-band bottom. (0/−1) lies 2.64 eV above the valence-band top and 0.32 eV below the conduction-band bottom.", "Counting from the valence-band top, the study from r²SCAN's energies, in the same gap, has (+1/0) at 1.59 eV. That study's energy at a charge of 0 isn't plain r²SCAN's, whose self-interaction tends to spread a carrier. The trapped electron's energy is taken from its orbital, as calculated in the same structure without that carrier. Not all of that study's levels are settled.", "At a charge of +1, it has 2 O at 2.06 Å, where Hg had 2 O at 1.98 Å, and lies 0.8 Å off the site. At a charge of 0, with one unpaired electron and 71% of the atoms' spin on two O and one Hg, it has 2 O at 2.13 Å, where Hg had 2 O at 1.98 Å, and lies 1.1 Å off the site, and one Hg atom has moved 0.8 Å away from the defect's site. At a charge of −1, it has 4 O at 2.18 to 2.57 Å, where Hg had 2 O at 1.98 Å, and lies 1.2 Å off the site, and one Hg atom has moved 1.1 Å away from the defect's site.", "With self-interaction taken out, the study in r²SCAN traps an electron 1.37 eV from the conduction-band bottom, at a charge of 0. Methods can differ by half an eV or more on such a carrier, even on one structure.", "No starting structure put a second electron into the first one's distortion, so a state with two may lie lower than any here, which would deepen its level or add one.", "HSE06 often makes so wide a gap too narrow, by a few tenths of an eV or, in the widest, by over 2 eV, so levels may lie further from one edge or both than is given, and one just inside the true gap may be missed.", "The remaining notes are on the crystal's structure and ground state.", "Learned potentials relaxed some other structures of this formula and put them higher, and DFT didn't calculate them, so one may still be lower."], "on_the_method": {"known_error": "Twenty donors' levels were 0.13 eV from measured ones on average, but the eight deeper than 0.1 eV were 0.3 off and the worst 1.2."}}, "run_times": {"this_property": ["Our DFT code, r²SCAN single point (5 atoms, 147 k-points): 3 s on 4 vCPUs (AMD EPYC).", "Our DFT code, HSE06 single point with band energies, 2 runs (5 atoms, 147 k-points): 14 s (bands at 1 k-point) and 19 s (bands at 2 k-points) on 16 vCPUs (AMD EPYC).", "Our DFT code, r²SCAN single point with band energies (5 atoms, 243 k-points, bands at 4 k-points): 5 s on 4 vCPUs (AMD EPYC).", "Our DFT code, r²SCAN DFPT Γ-point phonons, permittivity and Born charges with their ground state (5 atoms, 243 k-points, further k-points of its own for the field's response): 24 s on 4 vCPUs (AMD EPYC).", "pydefect, finite-size charge corrections, 19 runs: 2 to 4 s each on 4 vCPUs (AMD EPYC), summing to 56 s.", "Its runs, timed or not, include those on the perfect crystal, and the semilocal search for the defect's structures."]}}